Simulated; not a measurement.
{"formula": "GaPTeSe3", "space_group": "P1", "property": "band gap under pressure", "method": {"name": "r²SCAN+rVV10, from cells of slightly less and more volume with the shape and atoms relaxed, at 0 K", "program": "dft", "known_error": "In our tests of r²SCAN on nine mostly stiff crystals without moments, the gap's dE/d ln V was on average 1.0 eV from the measured one and its dE/dP 7 meV per GPa, though a soft crystal's error per GPa can be many times that."}, "notes": ["The slopes leave out spin–orbit coupling, which can change them.", "The remaining notes are on the crystal's structure and ground state.", "Without spin–orbit coupling, a narrow gap in r²SCAN+rVV10 of a compound of Sb, Te, Hg or Tl can be too wide as well as too narrow."], "caution": "Some of these results are doubtful; see the notes after them.", "structure": {"cell": {"a": 5.804, "b": 5.954, "c": 6.246, "alpha": 116.29, "beta": 117.35, "gamma": 90.65}, "sites": [["Ga", "1a", 0, 0, 0], ["P", "1a", 0.262, 0.7711, 0.5082], ["Te", "1a", 0.8555, 0.41, 0.2354], ["Se", "1a", 0.1556, 0.1139, 0.75], ["Se", "1a", 0.3775, 0.8747, 0.2634], ["Se", "1a", 0.5966, 0.6492, 0.7539]], "relaxed_in": "r²SCAN+rVV10", "starting_structure": "a calculated one from the Open Quantum Materials Database"}, "values": {"gap_slope_with_pressure_meV_per_GPa": -151, "gap_slope_with_log_volume_eV": 3.33, "least_direct_gap_slope_with_log_volume_eV": 0.64, "hydrostatic_bulk_modulus_GPa": 22.1}, "ground_state": {"method": "r²SCAN+rVV10", "program": "dft", "energy_above_hull_meV_per_atom": 59, "band_gap_eV": 1.08, "band_gap_with_spin_orbit_eV": 1.08, "magnetic_order": "none"}, "notes_on_the_results": {"notes": ["With 2% less and more volume (steps of 0.02 in ln V), and the shape and atoms relaxed, the pressure changes by +0.47 and −0.41 GPa, which is a bulk modulus of 22.1 GPa. Each 1% of volume changes a by 0.50%, b by 0.63% and c by 0.15%, and the angles too.", "The r²SCAN+rVV10 gap changes by −66 meV when squeezed and by +67 meV when stretched, so dE/d ln V is 3.33 eV and dE/dP is −150.9 meV per GPa.", "The least direct gap changes by −13 meV when squeezed and by +12 meV when stretched, so its dE/d ln V is 0.64 eV and its dE/dP is −28.9 meV per GPa.", "A slope of under 1 eV in the volume is within the method's error, so even its sign is unsure."]}, "run_times": {"this_property": ["r²SCAN+rVV10 relaxation in a fixed cell, 9 runs (6 atoms, 252 k-points): from 21 s (3 steps) to 43 s (5 steps) on 16 vCPUs, summing to 5.0 min.", "r²SCAN+rVV10 single point with band energies, 3 runs (6 atoms, 4×4×4 k-mesh, bands at 107 k-points): 22 to 23 s each on 4 vCPUs (AMD EPYC), summing to 67 s.", "Together these used 84 vCPU-minutes."]}}